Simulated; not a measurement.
{"formula": "SrCu4P3", "space_group": "P4/mmm", "property": "plasma frequency and Fermi velocity", "method": {"name": "r²SCAN", "program": "The DFT code and BoltzTraP2 26.3.1", "known_error": "In our tests on 28 metals, its plasma frequencies missed the measured ones by 13% in the median and were mostly too high, most of all in the magnets Fe and FeSn, at 1.7 and 2.6 times the measured."}, "notes": ["BoltzTraP2 interpolated the bands from 405 irreducible k-points. The sums over the Fermi surface are at 300 K, without spin–orbit coupling. The plasma frequency is Drude's, unscreened. All electrons are taken to have one mean free path λ, which isn't calculated. Correlations that make electrons heavier are left out."], "values": {"plasma_frequency_eV": 4.18, "rms_fermi_velocity_1e5_m_per_s": 6.16, "resistivity_times_mean_free_path_1e-16_ohm_m2": 17.9, "lowest_plasma_frequency_eV": 4.15, "highest_plasma_frequency_eV": 4.2, "resistivity_times_mean_free_path_along_best_axis_1e-16_ohm_m2": 17.8, "resistivity_times_mean_free_path_along_worst_axis_1e-16_ohm_m2": 18.2}, "structure": {"cell": {"a": 4.068, "c": 7.412}, "sites": [["Sr", "1a", 0, 0, 0], ["Cu", "4i", 0, 0.5, 0.3276], ["P", "1b", 0, 0, 0.5], ["P", "2h", 0.5, 0.5, 0.1552]], "relaxed_in": "r²SCAN", "starting_structure": "a calculated one from the Alexandria database"}, "ground_state": {"method": "r²SCAN", "program": "dft", "energy_above_hull_meV_per_atom": 9, "magnetic_order": "none"}, "notes_on_the_results": {"notes": ["The plasma frequency is 4.20 eV in the ab plane and 4.15 along c, with a root mean square of 4.18. On their own k-mesh, these sums have 0.27 states per eV and atom at the Fermi level.", "The resistivity times λ is 17.8 × 10⁻¹⁶ Ω m² in the ab plane and 18.2 along c, with a harmonic mean of 17.9."]}, "run_times": {"this_property": ["r²SCAN single point with band energies, 2 runs (8 atoms, 384 k-points): 13 s (bands at 72 k-points) and 13 s (bands at 160 k-points) on 4 vCPUs (AMD EPYC).", "r²SCAN single point with band energies, 3 runs (8 atoms, 384 k-points): from 8 s (bands at 405 k-points) to 10 s (bands at 320 k-points) on 16 vCPUs (AMD EPYC), summing to 27 s.", "BoltzTraP2, band interpolation and Boltzmann transport, 3 runs (8 atoms, 4 bands): from 5 s (160 irreducible k-points) to 6 s (405 irreducible k-points) on 4 vCPUs (AMD EPYC), summing to 17 s.", "Together these used 10 vCPU-minutes."]}}